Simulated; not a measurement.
{"formula": "CdSe", "space_group": "F-43m", "property": "the elastic constants, and the bulk, shear and Young's moduli, in a hybrid", "method": {"name": "small strains in a hybrid, starting from the crystal as relaxed in PBE0", "program": "dft", "run_in": "PBE0", "as_run": ["The DFT code strained the relaxed crystal in PBE0. Its stresses are corrected for a coarse k-mesh by runs of r²SCAN."], "in_general": "The crystal is strained slightly along each independent direction, in the hybrid that relaxed it and its own magnetic order. Each cell's atoms are relaxed on a coarse k-mesh, and r²SCAN's change of stress on a fine one corrects for that, except in a magnetic or correlated insulator, or where a strain nearly closes r²SCAN's gap. The moduli are Hill's means at 0 K. The DFT code relaxes the crystal and each strained cell's atoms, and gives the stresses. Our own scripts combine them and fit the constants."}, "notes": ["The DFT code strained the relaxed crystal in PBE0. Its stresses are corrected for a coarse k-mesh by runs of r²SCAN."], "values": {"bulk_modulus_in_GPa": 51, "shear_modulus_in_GPa": 17, "Young's_modulus_in_GPa": 45}, "structure": {"cell": {"a": 6.138}, "sites": [["Cd", "4a", 0, 0, 0], ["Se", "4c", 0.25, 0.25, 0.25]], "relaxed_in": "PBE0", "starting_structure": "a calculated one from the Materials Project"}, "notes_on_the_results": {"notes": ["Elastic constants in GPa (atoms relaxed under strains of about 1%): C₁₁ = 64.0, C₁₂ = 44.8, C₄₄ = 23.9.", "A polycrystal, by Hill's mean: bulk modulus 51.2 GPa, shear modulus 16.6 GPa, Young's modulus 44.9 GPa, Poisson's ratio 0.35.", "Held at the hybrid's lattice and not its own, and with its atoms relaxed, r²SCAN gives a bulk modulus of 51.1 GPa and a shear modulus of 15.3 GPa."]}, "run_times": {"this_calculation": ["r²SCAN relaxation in a fixed cell for the elastic constants, 3 runs (2 atoms, 7×7×7 k-mesh): from 4 s (1 step) to 7 s (3 steps) on 4 vCPUs (AMD EPYC), summing to 18 s.", "PBE0 relaxation in a fixed cell for the elastic constants, 2 runs (2 atoms, 5×5×5 k-mesh, 2 steps): 14 s each on 16 vCPUs.", "r²SCAN single point for the elastic constants, 4 runs (2 atoms): from 5 s (5×5×5 k-mesh) to 6 s (7×7×7 k-mesh) on 4 vCPUs (AMD EPYC), summing to 22 s.", "Together these used 10 vCPU-minutes."]}}